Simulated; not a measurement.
{"formula": "AgCd2GaS4", "space_group": "I-42m", "property": "point defect", "of": {"defect": "Ni on Ga's site"}, "method": {"name": "r²SCAN supercell at one k-point, searched from several starting structures in PBEsol, corrected for its size, and set against HSE06's band edges", "program": "VASP 6.6.1, with our DFT code for the band edges and the permittivity, and pydefect 0.10.1 for the correction", "known_error": "Twenty-nine levels of Ti to Cu, nearly all in tetrahedral semiconductors, were 0.2 eV from measured ones on average, but both in gaps of over 3.5 eV were 0.8 too high; formation energies were 0.5 eV off for Schottky and Frenkel pairs, nearly all in halides, and a like calculation of neutral oxygen vacancies was 0.8 eV off."}, "notes": ["Charges from +3 to −3 were calculated, in a supercell of 48 atoms whose images lie 10.7 Å apart. There, at one mean-value k-point, away from Γ, VASP relaxed 33 defect structures with PBEsol, and then, with r²SCAN, the best at each charge that the defect held. A relaxation stops, often at its first step in the second functional, once it is predicted to gain under 4 meV more in the first or 8 meV in the second, and that gain is counted. One that runs out of steps may have up to 50 meV left. The size correction (after Kumagai and Oba) uses a static permittivity of 9.0 to 9.2 by axis.", "The remaining notes are on the crystal's structure and ground state.", "r²SCAN puts Cu's and Ag's filled d levels too high, so such a compound's gap is typically 0.6 to 1.1 eV too narrow, and can close."], "caution": "Some of these results are doubtful; see the notes after them.", "values": {"host_band_gap_eV": 2.1, "stable_charges": [0, -1], "further_charges_may_be_stable": true, "transition_levels": [{"charges": "0/-1", "above_valence_band_eV": 1.13, "below_conduction_band_eV": 0.97}], "formation_energy_with_fermi_level_at_valence_band_top_eV": {"+3": 1.29, "+2": 1.64, "+1": 1.12, "0": 0.93, "-1": 2.06, "-2": 4.86}, "formation_energy_with_fermi_level_in_mid_gap_eV": 0.93, "growth_for_these_energies": {"favours_the_defect": "most", "chemical_potentials_from_elements_at_0_K_eV": {"Ni": -0.82, "Ga": -2.0}, "in_equilibrium_with": ["solid AgGaS₂ from the Materials Project", "solid Ag₂S from the Materials Project", "solid Ni₃S₄ from the Materials Project", "solid NiS₂ from the Materials Project"]}, "unpaired_electrons": {"0": 3, "-1": 2}, "capture_of_a_carrier": {"charge_before": -1, "captures": "hole", "zero_phonon_line_eV": 1.13, "relaxation_energy_eV": 0.24, "mean_phonon_energy_meV": 26, "huang_rhys_factor": 9.5, "classical_barrier_to_nonradiative_capture_eV": 0.81, "emission_peak_if_radiative_eV": 0.89, "emission_width_at_300_K_eV": 0.28}}, "structure": {"cell": {"a": 5.829, "c": 11.036}, "sites": [["Ag", "2a", 0, 0, 0], ["Cd", "4d", 0, 0.5, 0.25], ["Ga", "2b", 0, 0, 0.5], ["S", "8i", 0.2292, 0.2292, 0.3834]], "relaxed_in": "r²SCAN", "starting_structure": "a calculated one from the Alexandria database"}, "ground_state": {"method": "r²SCAN", "program": "our DFT code", "energy_above_hull_meV_per_atom": 1, "magnetic_order": "none"}, "notes_on_the_results": {"notes": ["Aligned by the mean electrostatic potential, HSE06's valence-band top lies 0.46 eV below r²SCAN's, and its conduction-band bottom 0.21 eV above r²SCAN's, whose gap is 1.43 eV with the supercell's settings. Unless it is said below, a deep level stays put while those edges move, so its depth changes by that edge's shift.", "No positive state was found to be stable in the gap (though the crossing (+1/0) lies only 0.20 eV inside the valence band).", "At a charge of −1, with two unpaired electrons and 79% of the atoms' spin on one Ni, it has 4 S at 2.26 Å, where Ga had 4 S at 2.29 Å. At a charge of 0, with three unpaired electrons and 59% of the atoms' spin on one Ni, it has 4 S at 2.22 Å, where Ga had 4 S at 2.29 Å.", "At a charge of −1 the defect can capture a hole from the valence-band top, which frees 1.13 eV. The atoms then move, by 2.7 amu^½ Å in mass-weighted distance, and give 0.24 eV to phonons, so the emission peaks at 0.89 eV. Of that relaxation, 0.11 eV is the correction for the cell's size, mostly for the ions' polarisation beyond it. The motion and its forces are only those within the cell. By the forces that set off that motion, the phonons' mean energy is 26 meV, and so the Huang–Rhys factor is 9.5. That makes the band 0.19 eV wide at half its height in the cold, and 0.28 eV at 300 K. The two states' parabolas cross 0.81 eV up, which is the classical barrier to capture without light. Any error in HSE06's gap passes into these energies. Stiff modes rule the phonons' mean energy, so the Huang–Rhys factor is a lower bound. This isn't the light of a transition within Ni's own d or f shells, which wasn't calculated. In our tests in GaN, this method's emission peaks were 0.15 to 0.9 eV too low.", "Where Ni has a partly filled d or f shell, its levels are less sure, since r²SCAN misplaces such a shell. At a charge of +3 a state with two unpaired electrons lay lowest in PBEsol, but had some of its charge in a band. So the one that was kept, with no unpaired electrons, may be an excited state, and that charge more stable than it seems.", "With the Fermi level at the valence-band top, the formation energy is 8.58 eV at a charge of −3. By these runs that charge is never stable, and in a larger cell the defect may not keep it.", "With the Fermi level less than 0.04 eV below the conduction-band bottom its energy is below zero, so it would form until it had pushed the Fermi level back.", "At a charge of +2 and +1, where it isn't stable, the last carriers may be the band's own, which only so small a cell holds near the defect. Only the nearest neighbours are listed, so longer bonds may be left out.", "Another form of this crystal is 2 meV per atom lower, so this one may be unstable to a distortion that this supercell can't hold."]}, "run_times": {"this_property": ["Our DFT code, r²SCAN single point (8 atoms, 75 k-points): 6 s on 4 vCPUs (AMD EPYC).", "Our DFT code, HSE06 single point with band energies (8 atoms, 75 k-points, bands at 2 k-points): 48 s on 16 vCPUs (AMD EPYC).", "Our DFT code, r²SCAN single point with band energies (8 atoms, 5×5×5 k-mesh, bands at 4 k-points): 8 s on 4 vCPUs (AMD EPYC).", "Our DFT code, r²SCAN DFPT Γ-point phonons, permittivity and Born charges with their ground state (8 atoms, 147 k-points, further k-points of its own for the field's response): 43 s on 16 vCPUs (AMD EPYC).", "pydefect, finite-size charge corrections, 38 runs: 2 to 4 s each on 4 vCPUs, summing to 83 s.", "Its runs, timed or not, include those on the perfect crystal, and any on an element, but not those behind its hull of competing phases."]}}